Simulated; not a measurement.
{"formula": "TaCo2Au", "space_group": "P4/mmm", "property": "altermagnetism and spin splitting", "method": {"name": "r²SCAN", "program": "dft", "known_error": "Its classing of a given order agreed with a second analysis for all 137 antiferromagnets in our tests, so it is as sure as the calculated order and structure."}, "notes": ["The values leave out spin–orbit coupling.", "The remaining notes are on the crystal's structure and ground state.", "r²SCAN puts the magnetic metals Cr, Fe and Co too low in energy beside many of their compounds, so one that has been made can seem unstable, most of all where that element is among its competing phases.", "r²SCAN can give a metal moments that are too large, or that the real one lacks, and can choose the wrong order."], "structure": {"cell": {"a": 4, "c": 3.438}, "sites": [["Ta", "1a", 0, 0, 0], ["Co", "2e", 0, 0.5, 0.5], ["Au", "1c", 0.5, 0.5, 0]], "relaxed_in": "r²SCAN", "starting_structure": "a calculated one from the Alexandria database"}, "values": {"is_altermagnet": false, "largest_spin_moment_within_a_sphere_μB": 1.39}, "ground_state": {"method": "r²SCAN", "program": "dft", "energy_above_hull_meV_per_atom": 107, "magnetic_order": "antiferromagnetic"}, "notes_on_the_results": {"notes": ["In the calculated order, spins are parallel out to 2.83 Å, and opposed in all of the Co–Co pairs at 3.44 Å and in none at 4.00 Å. The real crystal's pattern can be another.", "It isn't an altermagnet, since a translation takes one spin's atoms to the other's, which makes the two spins' bands the same at every k-point. None of the orders that were searched is one."]}}